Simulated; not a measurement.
{"material": "amorphous Hf₀.₅Pr₀.₅O₁.₂₇N₀.₃₂ on GaN", "family": "amorphous insulators on GaN and silicon carbide", "design": {"channel": "GaN", "host": "Hf", "guest": "Pr", "share": 0.5, "nitrogen": 0.2}, "what": "one periodic stack of amorphous Hf₀.₅Pr₀.₅O₁.₂₇N₀.₃₂ and GaN(0001), with two interfaces", "formula": "Ga120Hf20Pr20H18N134O58", "method": "Quenched from the melt with the learned potential PET-MAD, and partly relaxed in r²SCAN (our DFT code) with the channel's inner planes held. The barriers use this stack's line-up, HSE06 edges for the channel, and dielectric-dependent PBE0 edges for the vibrating glass. The channel is two mirrored halves, whose backs are capped with hydrogen and face each other across a gap.", "check_against_measurements": {"summary": "Barriers for holes were compared with 18 photoemission values from three groups, mostly of simple oxides on GaN. A change of insulator within one group's values was 0.63 eV off, against 1.03 eV for predicting no change, but among the metal oxides alone it was hardly better than predicting no change. Barriers for electrons failed the same check (1.6 eV off, no better than no change), and oxynitrides, the interface's own dipole and the other properties are unchecked.", "properties": {"barrier for holes": {"bar": "missed, with an error in a change of 0.63 eV, where 0.5 was allowed and predicting no change gives 1.03", "least_change_taken_as_resolved": "0.65 eV"}}, "failed": {"barrier for electrons": "an error in a change of 1.63 eV, against a bar of 0.50 and 1.60 for predicting no change"}}, "known_limit": "Against 12 measured cases on GaN and SiC, ten of this method's conduction edges were within about 0.8 eV, as often high as low. MgO's was about 3 eV too low, and that of an oxide of Al and Ti 1.5 eV too high. So a change in the barrier for electrons between insulators was no better than predicting none. Where our DFT code holds a lanthanide's 4f shell in the core, it uses pslibrary's PAW files with an added f projector. That projector was set by agreement with VASP, so a repeat in VASP isn't wholly independent.", "caveats": ["The learned potential treated Pr as La. DFT has Pr with its 4f shell in the core, so the edges leave out any 4f levels.", "By our own rule, a cell is partly crystallised if its cations' strongest Bragg peak is over half a perfect crystal's. Glassy ones have 0.15 to 0.4 of it, and some lie between.", "The hybrid's gaps of these glasses can miss those of real films by about 2 eV either way. Silica's is 9.9 eV against a measured 8.9 (Afanas'ev and Stesmans, 2000), and MgO's barriers on GaN are 2.3 eV for holes and 0.1 for electrons, against a measured 1.2 and 2.8 (Supardan and colleagues, 2019)."], "against_photoemission": "This very pair wasn't compared. In the check's HfO₂ on GaN, the barrier for holes is 0.31 eV above the median of 2 series of measurements (whose values span 1.3 eV). Nitrogen moves the valence edge, and this design may miss by another amount.", "quench_ps": 13.8, "partly_crystallised": false, "strongest_bragg_peak_of_the_cations": 0.211, "barriers_ev": {"electrons": 1.793, "holes": -0.668}, "r2scan_gap_at_one_k_point_ev": 1.201, "largest_force_left_ev_angstrom": 0.102, "structure_from_learned_potential": {"lattice_angstrom": [[9.567, 5.524, 0.0], [-9.567, 5.524, 0.0], [0.0, 0.0, 47.009]], "sites_fractional": [["Ga", 0.0012, 0.5039, 0.5951], ["Ga", 0.1718, 0.8332, 0.5998], ["Ga", 0.9996, 0.9943, 0.6001], ["Ga", 0.1657, 0.33, 0.589], ["Ga", 0.3326, 0.6632, 0.5966], ["Ga", 0.339, 0.1711, 0.597], ["Ga", 0.495, 0.4976, 0.5985], ["Ga", 0.6645, 0.8325, 0.589], ["Ga", 0.4992, 0.0011, 0.5915], ["Ga", 0.6713, 0.3306, 0.599], ["Ga", 0.8327, 0.6651, 0.5988], ["Ga", 0.8324, 0.1661, 0.5984], ["N", 0.1696, 0.6683, 0.5828], ["N", 0.3296, 0.0008, 0.5826], ["N", 0.1637, 0.1614, 0.5836], ["N", 0.3324, 0.4972, 0.5821], ["N", 0.4975, 0.8295, 0.5809], ["N", 0.5062, 0.3379, 0.5838], ["N", 0.6647, 0.6641, 0.5844], ["N", 0.8355, 0.0002, 0.5845], ["N", 0.6712, 0.1666, 0.5819], ["N", 0.832, 0.5005, 0.5833], ["N", 0.0015, 0.8308, 0.5847], ["N", 0.9984, 0.3319, 0.5835], ["Ga", 0.1671, 0.668, 0.5416], ["Ga", 0.331, 0.9995, 0.5413], ["Ga", 0.1665, 0.1637, 0.5412], ["Ga", 0.3353, 0.5015, 0.5405], ["Ga", 0.4983, 0.8325, 0.5397], ["Ga", 0.5015, 0.3338, 0.5423], ["Ga", 0.6669, 0.6639, 0.5413], ["Ga", 0.8361, 0.0024, 0.5414], ["Ga", 0.6681, 0.1682, 0.5411], ["Ga", 0.8321, 0.4998, 0.5419], ["Ga", 0.0006, 0.8325, 0.5428], ["Ga", 0.9981, 0.3334, 0.5408], ["N", 0.0, 0.5, 0.528], ["N", 0.1667, 0.8333, 0.528], ["N", 0.0, 0.0, 0.528], ["N", 0.1667, 0.3333, 0.528], ["N", 0.3333, 0.6667, 0.528], ["N", 0.3333, 0.1667, 0.528], ["N", 0.5, 0.5, 0.528], ["N", 0.6667, 0.8333, 0.528], ["N", 0.5, 0.0, 0.528], ["N", 0.6667, 0.3333, 0.528], ["N", 0.8333, 0.6667, 0.528], ["N", 0.8333, 0.1667, 0.528], ["Ga", 0.0, 0.5, 0.4864], ["Ga", 0.1667, 0.8333, 0.4864], ["Ga", 0.0, 0.0, 0.4864], ["Ga", 0.1667, 0.3333, 0.4864], ["Ga", 0.3333, 0.6667, 0.4864], ["Ga", 0.3333, 0.1667, 0.4864], ["Ga", 0.5, 0.5, 0.4864], ["Ga", 0.6667, 0.8333, 0.4864], ["Ga", 0.5, 0.0, 0.4864], ["Ga", 0.6667, 0.3333, 0.4864], ["Ga", 0.8333, 0.6667, 0.4864], ["Ga", 0.8333, 0.1667, 0.4864], ["N", 0.1667, 0.6667, 0.4727], ["N", 0.3333, 1.0, 0.4727], ["N", 0.1667, 0.1667, 0.4727], ["N", 0.3333, 0.5, 0.4727], ["N", 0.5, 0.8333, 0.4727], ["N", 0.5, 0.3333, 0.4727], ["N", 0.6667, 0.6667, 0.4727], ["N", 0.8333, 1.0, 0.4727], ["N", 0.6667, 0.1667, 0.4727], ["N", 0.8333, 0.5, 0.4727], ["N", 0.0, 0.8333, 0.4727], ["N", 1.0, 0.3333, 0.4727], ["Ga", 0.1667, 0.6667, 0.4311], ["Ga", 0.3333, 1.0, 0.4311], ["Ga", 0.1667, 0.1667, 0.4311], ["Ga", 0.3333, 0.5, 0.4311], ["Ga", 0.5, 0.8333, 0.4311], ["Ga", 0.5, 0.3333, 0.4311], ["Ga", 0.6667, 0.6667, 0.4311], ["Ga", 0.8333, 1.0, 0.4311], ["Ga", 0.6667, 0.1667, 0.4311], ["Ga", 0.8333, 0.5, 0.4311], ["Ga", 0.0, 0.8333, 0.4311], ["Ga", 1.0, 0.3333, 0.4311], ["N", 0.0, 0.5, 0.4175], ["N", 0.1667, 0.8333, 0.4175], ["N", 0.0, 0.0, 0.4175], ["N", 0.1667, 0.3333, 0.4175], ["N", 0.3333, 0.6667, 0.4175], ["N", 0.3333, 0.1667, 0.4175], ["N", 0.5, 0.5, 0.4175], ["N", 0.6667, 0.8333, 0.4175], ["N", 0.5, 0.0, 0.4175], ["N", 0.6667, 0.3333, 0.4175], ["N", 0.8333, 0.6667, 0.4175], ["N", 0.8333, 0.1667, 0.4175], ["Ga", 0.0, 0.5, 0.3759], ["Ga", 0.1667, 0.8333, 0.3759], ["Ga", 0.0, 0.0, 0.3759], ["Ga", 0.1667, 0.3333, 0.3759], ["Ga", 0.3333, 0.6667, 0.3759], ["Ga", 0.3333, 0.1667, 0.3759], ["Ga", 0.5, 0.5, 0.3759], ["Ga", 0.6667, 0.8333, 0.3759], ["Ga", 0.5, 0.0, 0.3759], ["Ga", 0.6667, 0.3333, 0.3759], ["Ga", 0.8333, 0.6667, 0.3759], ["Ga", 0.8333, 0.1667, 0.3759], ["N", 0.1667, 0.6667, 0.3622], ["N", 0.3333, 1.0, 0.3622], ["N", 0.1667, 0.1667, 0.3622], ["N", 0.3333, 0.5, 0.3622], ["N", 0.5, 0.8333, 0.3622], ["N", 0.5, 0.3333, 0.3622], ["N", 0.6667, 0.6667, 0.3622], ["N", 0.8333, 1.0, 0.3622], ["N", 0.6667, 0.1667, 0.3622], ["N", 0.8333, 0.5, 0.3622], ["N", 0.0, 0.8333, 0.3622], ["N", 1.0, 0.3333, 0.3622], ["H", 0.3333, 1.0, 0.3405], ["H", 0.1667, 0.1667, 0.3405], ["H", 0.3333, 0.5, 0.3405], ["H", 0.5, 0.8333, 0.3405], ["H", 0.6667, 0.6667, 0.3405], ["H", 0.6667, 0.1667, 0.3405], ["H", 0.8333, 0.5, 0.3405], ["H", 0.0, 0.8333, 0.3405], ["H", 1.0, 0.3333, 0.3405], ["Ga", 0.9983, 0.5015, 0.001], ["Ga", 0.1709, 0.8324, 0.9975], ["Ga", 0.9988, 0.9922, 0.0012], ["Ga", 0.1668, 0.3288, 0.0015], ["Ga", 0.332, 0.6624, 0.9996], ["Ga", 0.3296, 0.1649, 0.0098], ["Ga", 0.4999, 0.5016, 0.0085], ["Ga", 0.6682, 0.8423, 0.997], ["Ga", 0.5071, 0.0063, 0.9959], ["Ga", 0.6621, 0.3353, 0.9978], ["Ga", 0.8327, 0.6673, 0.9999], ["Ga", 0.8442, 0.1744, 0.9972], ["N", 0.1691, 0.6675, 0.0134], ["N", 0.3381, 0.001, 0.0123], ["N", 0.1622, 0.1619, 0.016], ["N", 0.3317, 0.4977, 0.0149], ["N", 0.4974, 0.8353, 0.0117], ["N", 0.4976, 0.3332, 0.0159], ["N", 0.6658, 0.6722, 0.013], ["N", 0.8355, 0.0025, 0.0131], ["N", 0.6713, 0.1717, 0.0112], ["N", 0.8264, 0.4984, 0.0136], ["N", 0.0028, 0.8276, 0.0136], ["N", 0.0051, 0.3373, 0.0141], ["Ga", 0.1668, 0.6667, 0.0549], ["Ga", 0.3341, 0.9964, 0.0555], ["Ga", 0.1637, 0.166, 0.0573], ["Ga", 0.3311, 0.5001, 0.0567], ["Ga", 0.5002, 0.834, 0.054], ["Ga", 0.5022, 0.3336, 0.0577], ["Ga", 0.6695, 0.6707, 0.0558], ["Ga", 0.8332, 0.0009, 0.0546], ["Ga", 0.6677, 0.1671, 0.0538], ["Ga", 0.8323, 0.4996, 0.055], ["Ga", 0.0011, 0.8324, 0.0551], ["Ga", 0.9994, 0.3333, 0.0553], ["N", 0.0, 0.5, 0.0689], ["N", 0.1667, 0.8333, 0.0689], ["N", 0.0, 0.0, 0.0689], ["N", 0.1667, 0.3333, 0.0689], ["N", 0.3333, 0.6667, 0.0689], ["N", 0.3333, 0.1667, 0.0689], ["N", 0.5, 0.5, 0.0689], ["N", 0.6667, 0.8333, 0.0689], ["N", 0.5, 0.0, 0.0689], ["N", 0.6667, 0.3333, 0.0689], ["N", 0.8333, 0.6667, 0.0689], ["N", 0.8333, 0.1667, 0.0689], ["Ga", 0.0, 0.5, 0.1105], ["Ga", 0.1667, 0.8333, 0.1105], ["Ga", 0.0, 0.0, 0.1105], ["Ga", 0.1667, 0.3333, 0.1105], ["Ga", 0.3333, 0.6667, 0.1105], ["Ga", 0.3333, 0.1667, 0.1105], ["Ga", 0.5, 0.5, 0.1105], ["Ga", 0.6667, 0.8333, 0.1105], ["Ga", 0.5, 0.0, 0.1105], ["Ga", 0.6667, 0.3333, 0.1105], ["Ga", 0.8333, 0.6667, 0.1105], ["Ga", 0.8333, 0.1667, 0.1105], ["N", 0.1667, 0.6667, 0.1241], ["N", 0.3333, 1.0, 0.1241], ["N", 0.1667, 0.1667, 0.1241], ["N", 0.3333, 0.5, 0.1241], ["N", 0.5, 0.8333, 0.1241], ["N", 0.5, 0.3333, 0.1241], ["N", 0.6667, 0.6667, 0.1241], ["N", 0.8333, 1.0, 0.1241], ["N", 0.6667, 0.1667, 0.1241], ["N", 0.8333, 0.5, 0.1241], ["N", 0.0, 0.8333, 0.1241], ["N", 1.0, 0.3333, 0.1241], ["Ga", 0.1667, 0.6667, 0.1657], ["Ga", 0.3333, 1.0, 0.1657], ["Ga", 0.1667, 0.1667, 0.1657], ["Ga", 0.3333, 0.5, 0.1657], ["Ga", 0.5, 0.8333, 0.1657], ["Ga", 0.5, 0.3333, 0.1657], ["Ga", 0.6667, 0.6667, 0.1657], ["Ga", 0.8333, 1.0, 0.1657], ["Ga", 0.6667, 0.1667, 0.1657], ["Ga", 0.8333, 0.5, 0.1657], ["Ga", 0.0, 0.8333, 0.1657], ["Ga", 1.0, 0.3333, 0.1657], ["N", 0.0, 0.5, 0.1794], ["N", 0.1667, 0.8333, 0.1794], ["N", 0.0, 0.0, 0.1794], ["N", 0.1667, 0.3333, 0.1794], ["N", 0.3333, 0.6667, 0.1794], ["N", 0.3333, 0.1667, 0.1794], ["N", 0.5, 0.5, 0.1794], ["N", 0.6667, 0.8333, 0.1794], ["N", 0.5, 0.0, 0.1794], ["N", 0.6667, 0.3333, 0.1794], ["N", 0.8333, 0.6667, 0.1794], ["N", 0.8333, 0.1667, 0.1794], ["Ga", 0.0, 0.5, 0.221], ["Ga", 0.1667, 0.8333, 0.221], ["Ga", 0.0, 0.0, 0.221], ["Ga", 0.1667, 0.3333, 0.221], ["Ga", 0.3333, 0.6667, 0.221], ["Ga", 0.3333, 0.1667, 0.221], ["Ga", 0.5, 0.5, 0.221], ["Ga", 0.6667, 0.8333, 0.221], ["Ga", 0.5, 0.0, 0.221], ["Ga", 0.6667, 0.3333, 0.221], ["Ga", 0.8333, 0.6667, 0.221], ["Ga", 0.8333, 0.1667, 0.221], ["N", 0.1667, 0.6667, 0.2346], ["N", 0.3333, 1.0, 0.2346], ["N", 0.1667, 0.1667, 0.2346], ["N", 0.3333, 0.5, 0.2346], ["N", 0.5, 0.8333, 0.2346], ["N", 0.5, 0.3333, 0.2346], ["N", 0.6667, 0.6667, 0.2346], ["N", 0.8333, 1.0, 0.2346], ["N", 0.6667, 0.1667, 0.2346], ["N", 0.8333, 0.5, 0.2346], ["N", 0.0, 0.8333, 0.2346], ["N", 1.0, 0.3333, 0.2346], ["H", 0.3333, 1.0, 0.2563], ["H", 0.1667, 0.1667, 0.2563], ["H", 0.3333, 0.5, 0.2563], ["H", 0.5, 0.8333, 0.2563], ["H", 0.6667, 0.6667, 0.2563], ["H", 0.6667, 0.1667, 0.2563], ["H", 0.8333, 0.5, 0.2563], ["H", 0.0, 0.8333, 0.2563], ["H", 1.0, 0.3333, 0.2563], ["O", 0.523, 0.0309, 0.9558], ["O", 0.5268, 0.6935, 0.8534], ["Pr", 0.0398, 0.2184, 0.8703], ["Hf", 0.9932, 0.6784, 0.6589], ["N", 0.6795, 0.3024, 0.6379], ["N", 0.0721, 0.5797, 0.7555], ["Pr", 0.1753, 0.7602, 0.7247], ["Pr", 0.2375, 0.0241, 0.8642], ["Pr", 0.372, 0.8072, 0.9286], ["Hf", 0.6432, 0.1209, 0.6579], ["Hf", 0.7065, 0.0451, 0.9348], ["O", 0.7672, 0.2292, 0.9065], ["Pr", 0.8938, 0.0254, 0.8114], ["O", 0.9973, 0.984, 0.6388], ["O", 0.8033, 0.0726, 0.8509], ["N", 0.8866, 0.2011, 0.9577], ["O", 0.3318, 0.6193, 0.961], ["N", 0.9162, 0.5802, 0.8106], ["O", 0.8776, 0.0384, 0.9115], ["O", 0.1739, 0.124, 0.9103], ["O", 0.7002, 0.4922, 0.7645], ["Hf", 0.6593, 0.5283, 0.9366], ["O", 0.9071, 0.2644, 0.7886], ["O", 0.9751, 0.394, 0.8558], ["Hf", 0.3688, 0.8232, 0.6562], ["Hf", 0.6881, 0.5105, 0.806], ["Hf", 0.1195, 0.6949, 0.7934], ["O", 0.0303, 0.9887, 0.9633], ["O", 0.247, 0.305, 0.7453], ["N", 0.0111, 0.81, 0.6906], ["O", 0.7731, 0.2353, 0.6902], ["N", 0.1853, 0.8259, 0.641], ["O", 0.9806, 0.5122, 0.9631], ["Hf", 0.1375, 0.2769, 0.7087], ["Pr", 0.3946, 0.1847, 0.9316], ["Hf", 0.8164, 0.0868, 0.7491], ["O", 0.5455, 0.6521, 0.6918], ["O", 0.9974, 0.508, 0.6342], ["N", 0.5846, 0.9236, 0.9014], ["Pr", 0.5483, 0.3692, 0.6641], ["Pr", 0.1696, 0.6367, 0.8656], ["Hf", 0.3664, 0.5443, 0.6683], ["O", 0.4675, 0.6673, 0.7496], ["O", 0.1988, 0.3016, 0.9638], ["O", 0.7318, 0.9319, 0.7206], ["O", 0.9415, 0.6493, 0.8733], ["O", 0.4726, 0.5004, 0.6374], ["N", 0.3516, 0.6625, 0.6356], ["Pr", 0.4884, 0.7404, 0.8069], ["Pr", 0.5409, 0.1085, 0.7931], ["O", 0.0474, 0.0888, 0.6954], ["O", 0.1816, 0.868, 0.7684], ["Pr", 0.1925, 0.0873, 0.7723], ["O", 0.8286, 0.6666, 0.6387], ["O", 0.6079, 0.3549, 0.7124], ["O", 0.1477, 0.82, 0.8316], ["O", 0.4623, 0.1088, 0.6801], ["Pr", 0.1489, 0.4085, 0.7764], ["Pr", 0.7419, 0.8514, 0.8808], ["O", 0.2479, 0.8555, 0.8923], ["Hf", 0.889, 0.3837, 0.8182], ["O", 0.4768, 0.1852, 0.8885], ["N", 0.1525, 0.2355, 0.81], ["N", 0.2333, 0.6115, 0.8097], ["Pr", 0.8458, 0.4239, 0.7345], ["Pr", 0.7276, 0.4264, 0.8755], ["Hf", 0.3538, 0.3239, 0.8243], ["O", 0.4978, 0.9832, 0.6297], ["O", 0.983, 0.2822, 0.7312], ["O", 0.4834, 0.9377, 0.8251], ["Pr", 0.0107, 0.7211, 0.9284], ["Pr", 0.5981, 0.0702, 0.8669], ["O", 0.84, 0.1712, 0.6383], ["O", 0.9613, 0.5256, 0.6888], ["O", 0.691, 0.978, 0.7823], ["O", 0.0816, 0.5691, 0.9118], ["Hf", 0.5253, 0.141, 0.7217], ["O", 0.6881, 0.1823, 0.7473], ["N", 0.4411, 0.4249, 0.9244], ["O", 0.344, 0.1977, 0.635], ["O", 0.4379, 0.9256, 0.729], ["O", 0.3227, 0.6933, 0.6923], ["O", 0.2018, 0.8361, 0.9588], ["O", 0.3425, 0.5926, 0.8988], ["O", 0.7675, 0.7179, 0.8172], ["Hf", 0.477, 0.5288, 0.8792], ["O", 0.7998, 0.4765, 0.9221], ["O", 0.4748, 0.4666, 0.7941], ["N", 0.9926, 0.952, 0.8533], ["O", 0.5601, 0.4511, 0.8468], ["Hf", 0.5199, 0.8002, 0.7164], ["O", 0.0873, 0.3316, 0.9157], ["Pr", 0.2017, 0.0395, 0.6667], ["Hf", 0.9305, 0.3806, 0.9303], ["Hf", 0.9458, 0.7559, 0.8397], ["O", 0.5663, 0.9198, 0.6766], ["O", 0.4131, 0.1611, 0.7512], ["Hf", 0.0367, 0.1344, 0.9391], ["O", 0.1298, 0.3929, 0.6742], ["O", 0.5939, 0.3479, 0.9621], ["O", 0.34, 0.3667, 0.691], ["O", 0.8075, 0.6744, 0.9611], ["O", 0.2961, 0.3501, 0.8637], ["O", 0.963, 0.0456, 0.7633], ["O", 0.6668, 0.8784, 0.9592], ["Hf", 0.9392, 0.3624, 0.6642], ["Hf", 0.2854, 0.4631, 0.9334], ["N", 0.6854, 0.3143, 0.8218], ["Pr", 0.8453, 0.8765, 0.679], ["Pr", 0.498, 0.4651, 0.7405], ["N", 0.6774, 0.616, 0.8968], ["O", 0.357, 0.1482, 0.8169]]}, "structure_after_r2scan": {"lattice_angstrom": [[9.567, 5.524, 0.0], [-9.567, 5.524, 0.0], [0.0, 0.0, 47.009]], "sites_fractional": [["Ga", 0.0009, 0.5042, 0.5958], ["Ga", 0.1718, 0.8332, 0.6005], ["Ga", 0.9986, 0.9942, 0.6007], ["Ga", 0.1661, 0.3304, 0.5902], ["Ga", 0.3325, 0.6637, 0.5975], ["Ga", 0.3382, 0.1714, 0.5975], ["Ga", 0.4949, 0.4975, 0.5992], ["Ga", 0.6634, 0.8327, 0.5901], ["Ga", 0.4997, 0.0017, 0.5922], ["Ga", 0.6707, 0.331, 0.5999], ["Ga", 0.8327, 0.6658, 0.5994], ["Ga", 0.8321, 0.1667, 0.5988], ["N", 0.1695, 0.6683, 0.583], ["N", 0.3302, 0.0013, 0.5829], ["N", 0.1629, 0.1616, 0.5837], ["N", 0.3326, 0.4976, 0.5826], ["N", 0.4972, 0.83, 0.5811], ["N", 0.5052, 0.3381, 0.5839], ["N", 0.6646, 0.6646, 0.5846], ["N", 0.8347, 0.0003, 0.5846], ["N", 0.6712, 0.1671, 0.5821], ["N", 0.8323, 0.5012, 0.5836], ["N", 0.0014, 0.8312, 0.5849], ["N", 0.9987, 0.3326, 0.5837], ["Ga", 0.1671, 0.6681, 0.5421], ["Ga", 0.331, 0.9995, 0.5418], ["Ga", 0.1663, 0.1638, 0.5417], ["Ga", 0.3351, 0.5014, 0.5411], ["Ga", 0.4984, 0.8327, 0.5402], ["Ga", 0.5016, 0.334, 0.5427], ["Ga", 0.6669, 0.6641, 0.5419], ["Ga", 0.8358, 0.0022, 0.5419], ["Ga", 0.668, 0.1683, 0.5415], ["Ga", 0.8321, 0.4999, 0.5424], ["Ga", 0.0008, 0.8326, 0.5433], ["Ga", 0.9983, 0.3335, 0.5413], ["N", 0.0, 0.5, 0.528], ["N", 0.1667, 0.8333, 0.528], ["N", 0.0, 0.0, 0.528], ["N", 0.1667, 0.3333, 0.528], ["N", 0.3333, 0.6667, 0.528], ["N", 0.3333, 0.1667, 0.528], ["N", 0.5, 0.5, 0.528], ["N", 0.6667, 0.8333, 0.528], ["N", 0.5, 0.0, 0.528], ["N", 0.6667, 0.3333, 0.528], ["N", 0.8333, 0.6667, 0.528], ["N", 0.8333, 0.1667, 0.528], ["Ga", 0.0, 0.5, 0.4864], ["Ga", 0.1667, 0.8333, 0.4864], ["Ga", 0.0, 0.0, 0.4864], ["Ga", 0.1667, 0.3333, 0.4864], ["Ga", 0.3333, 0.6667, 0.4864], ["Ga", 0.3333, 0.1667, 0.4864], ["Ga", 0.5, 0.5, 0.4864], ["Ga", 0.6667, 0.8333, 0.4864], ["Ga", 0.5, 0.0, 0.4864], ["Ga", 0.6667, 0.3333, 0.4864], ["Ga", 0.8333, 0.6667, 0.4864], ["Ga", 0.8333, 0.1667, 0.4864], ["N", 0.1667, 0.6667, 0.4727], ["N", 0.3333, 1.0, 0.4727], ["N", 0.1667, 0.1667, 0.4727], ["N", 0.3333, 0.5, 0.4727], ["N", 0.5, 0.8333, 0.4727], ["N", 0.5, 0.3333, 0.4727], ["N", 0.6667, 0.6667, 0.4727], ["N", 0.8333, 1.0, 0.4727], ["N", 0.6667, 0.1667, 0.4727], ["N", 0.8333, 0.5, 0.4727], ["N", 0.0, 0.8333, 0.4727], ["N", 1.0, 0.3333, 0.4727], ["Ga", 0.1667, 0.6667, 0.4311], ["Ga", 0.3333, 1.0, 0.4311], ["Ga", 0.1667, 0.1667, 0.4311], ["Ga", 0.3333, 0.5, 0.4311], ["Ga", 0.5, 0.8333, 0.4311], ["Ga", 0.5, 0.3333, 0.4311], ["Ga", 0.6667, 0.6667, 0.4311], ["Ga", 0.8333, 1.0, 0.4311], ["Ga", 0.6667, 0.1667, 0.4311], ["Ga", 0.8333, 0.5, 0.4311], ["Ga", 0.0, 0.8333, 0.4311], ["Ga", 1.0, 0.3333, 0.4311], ["N", 0.0, 0.5, 0.4175], ["N", 0.1667, 0.8333, 0.4175], ["N", 0.0, 0.0, 0.4175], ["N", 0.1667, 0.3333, 0.4175], ["N", 0.3333, 0.6667, 0.4175], ["N", 0.3333, 0.1667, 0.4175], ["N", 0.5, 0.5, 0.4175], ["N", 0.6667, 0.8333, 0.4175], ["N", 0.5, 0.0, 0.4175], ["N", 0.6667, 0.3333, 0.4175], ["N", 0.8333, 0.6667, 0.4175], ["N", 0.8333, 0.1667, 0.4175], ["Ga", 0.0, 0.5, 0.3759], ["Ga", 0.1667, 0.8333, 0.3759], ["Ga", 0.0, 0.0, 0.3759], ["Ga", 0.1667, 0.3333, 0.3759], ["Ga", 0.3333, 0.6667, 0.3759], ["Ga", 0.3333, 0.1667, 0.3759], ["Ga", 0.5, 0.5, 0.3759], ["Ga", 0.6667, 0.8333, 0.3759], ["Ga", 0.5, 0.0, 0.3759], ["Ga", 0.6667, 0.3333, 0.3759], ["Ga", 0.8333, 0.6667, 0.3759], ["Ga", 0.8333, 0.1667, 0.3759], ["N", 0.1667, 0.6667, 0.3622], ["N", 0.3333, 1.0, 0.3622], ["N", 0.1667, 0.1667, 0.3622], ["N", 0.3333, 0.5, 0.3622], ["N", 0.5, 0.8333, 0.3622], ["N", 0.5, 0.3333, 0.3622], ["N", 0.6667, 0.6667, 0.3622], ["N", 0.8333, 1.0, 0.3622], ["N", 0.6667, 0.1667, 0.3622], ["N", 0.8333, 0.5, 0.3622], ["N", 0.0, 0.8333, 0.3622], ["N", 1.0, 0.3333, 0.3622], ["H", 0.3333, 1.0, 0.3405], ["H", 0.1667, 0.1667, 0.3405], ["H", 0.3333, 0.5, 0.3405], ["H", 0.5, 0.8333, 0.3405], ["H", 0.6667, 0.6667, 0.3405], ["H", 0.6667, 0.1667, 0.3405], ["H", 0.8333, 0.5, 0.3405], ["H", 0.0, 0.8333, 0.3405], ["H", 1.0, 0.3333, 0.3405], ["Ga", 0.9971, 0.5012, 0.0004], ["Ga", 0.1696, 0.832, 0.9968], ["Ga", 0.9986, 0.9933, 0.0011], ["Ga", 0.1666, 0.33, 0.0008], ["Ga", 0.3316, 0.6625, 0.9989], ["Ga", 0.3293, 0.166, 0.0085], ["Ga", 0.4997, 0.5001, 0.0067], ["Ga", 0.6679, 0.8429, 0.997], ["Ga", 0.5061, 0.0061, 0.9954], ["Ga", 0.6614, 0.3363, 0.9976], ["Ga", 0.8331, 0.6681, 0.9991], ["Ga", 0.8441, 0.1746, 0.9965], ["N", 0.1685, 0.667, 0.0132], ["N", 0.337, 0.0014, 0.0122], ["N", 0.1626, 0.1635, 0.0158], ["N", 0.3323, 0.4983, 0.0145], ["N", 0.4965, 0.8353, 0.0118], ["N", 0.497, 0.3328, 0.0161], ["N", 0.6654, 0.6719, 0.0127], ["N", 0.8355, 0.003, 0.0133], ["N", 0.6705, 0.172, 0.0111], ["N", 0.8261, 0.4993, 0.0136], ["N", 0.0026, 0.8282, 0.0136], ["N", 0.0051, 0.338, 0.0139], ["Ga", 0.1668, 0.6666, 0.0544], ["Ga", 0.3341, 0.9968, 0.0549], ["Ga", 0.164, 0.1662, 0.0567], ["Ga", 0.3315, 0.5002, 0.056], ["Ga", 0.4997, 0.834, 0.0536], ["Ga", 0.5018, 0.3337, 0.0573], ["Ga", 0.6689, 0.6702, 0.0551], ["Ga", 0.8332, 0.0011, 0.0543], ["Ga", 0.6677, 0.1673, 0.0533], ["Ga", 0.8321, 0.4998, 0.0546], ["Ga", 0.0009, 0.8322, 0.0547], ["Ga", 0.9995, 0.3334, 0.0549], ["N", 0.0, 0.5, 0.0689], ["N", 0.1667, 0.8333, 0.0689], ["N", 0.0, 0.0, 0.0689], ["N", 0.1667, 0.3333, 0.0689], ["N", 0.3333, 0.6667, 0.0689], ["N", 0.3333, 0.1667, 0.0689], ["N", 0.5, 0.5, 0.0689], ["N", 0.6667, 0.8333, 0.0689], ["N", 0.5, 0.0, 0.0689], ["N", 0.6667, 0.3333, 0.0689], ["N", 0.8333, 0.6667, 0.0689], ["N", 0.8333, 0.1667, 0.0689], ["Ga", 0.0, 0.5, 0.1105], ["Ga", 0.1667, 0.8333, 0.1105], ["Ga", 0.0, 0.0, 0.1105], ["Ga", 0.1667, 0.3333, 0.1105], ["Ga", 0.3333, 0.6667, 0.1105], ["Ga", 0.3333, 0.1667, 0.1105], ["Ga", 0.5, 0.5, 0.1105], ["Ga", 0.6667, 0.8333, 0.1105], ["Ga", 0.5, 0.0, 0.1105], ["Ga", 0.6667, 0.3333, 0.1105], ["Ga", 0.8333, 0.6667, 0.1105], ["Ga", 0.8333, 0.1667, 0.1105], ["N", 0.1667, 0.6667, 0.1241], ["N", 0.3333, 1.0, 0.1241], ["N", 0.1667, 0.1667, 0.1241], ["N", 0.3333, 0.5, 0.1241], ["N", 0.5, 0.8333, 0.1241], ["N", 0.5, 0.3333, 0.1241], ["N", 0.6667, 0.6667, 0.1241], ["N", 0.8333, 1.0, 0.1241], ["N", 0.6667, 0.1667, 0.1241], ["N", 0.8333, 0.5, 0.1241], ["N", 0.0, 0.8333, 0.1241], ["N", 1.0, 0.3333, 0.1241], ["Ga", 0.1667, 0.6667, 0.1657], ["Ga", 0.3333, 1.0, 0.1657], ["Ga", 0.1667, 0.1667, 0.1657], ["Ga", 0.3333, 0.5, 0.1657], ["Ga", 0.5, 0.8333, 0.1657], ["Ga", 0.5, 0.3333, 0.1657], ["Ga", 0.6667, 0.6667, 0.1657], ["Ga", 0.8333, 1.0, 0.1657], ["Ga", 0.6667, 0.1667, 0.1657], ["Ga", 0.8333, 0.5, 0.1657], ["Ga", 0.0, 0.8333, 0.1657], ["Ga", 1.0, 0.3333, 0.1657], ["N", 0.0, 0.5, 0.1794], ["N", 0.1667, 0.8333, 0.1794], ["N", 0.0, 0.0, 0.1794], ["N", 0.1667, 0.3333, 0.1794], ["N", 0.3333, 0.6667, 0.1794], ["N", 0.3333, 0.1667, 0.1794], ["N", 0.5, 0.5, 0.1794], ["N", 0.6667, 0.8333, 0.1794], ["N", 0.5, 0.0, 0.1794], ["N", 0.6667, 0.3333, 0.1794], ["N", 0.8333, 0.6667, 0.1794], ["N", 0.8333, 0.1667, 0.1794], ["Ga", 0.0, 0.5, 0.221], ["Ga", 0.1667, 0.8333, 0.221], ["Ga", 0.0, 0.0, 0.221], ["Ga", 0.1667, 0.3333, 0.221], ["Ga", 0.3333, 0.6667, 0.221], ["Ga", 0.3333, 0.1667, 0.221], ["Ga", 0.5, 0.5, 0.221], ["Ga", 0.6667, 0.8333, 0.221], ["Ga", 0.5, 0.0, 0.221], ["Ga", 0.6667, 0.3333, 0.221], ["Ga", 0.8333, 0.6667, 0.221], ["Ga", 0.8333, 0.1667, 0.221], ["N", 0.1667, 0.6667, 0.2346], ["N", 0.3333, 1.0, 0.2346], ["N", 0.1667, 0.1667, 0.2346], ["N", 0.3333, 0.5, 0.2346], ["N", 0.5, 0.8333, 0.2346], ["N", 0.5, 0.3333, 0.2346], ["N", 0.6667, 0.6667, 0.2346], ["N", 0.8333, 1.0, 0.2346], ["N", 0.6667, 0.1667, 0.2346], ["N", 0.8333, 0.5, 0.2346], ["N", 0.0, 0.8333, 0.2346], ["N", 1.0, 0.3333, 0.2346], ["H", 0.3333, 1.0, 0.2563], ["H", 0.1667, 0.1667, 0.2563], ["H", 0.3333, 0.5, 0.2563], ["H", 0.5, 0.8333, 0.2563], ["H", 0.6667, 0.6667, 0.2563], ["H", 0.6667, 0.1667, 0.2563], ["H", 0.8333, 0.5, 0.2563], ["H", 0.0, 0.8333, 0.2563], ["H", 1.0, 0.3333, 0.2563], ["O", 0.5191, 0.0287, 0.9557], ["O", 0.5311, 0.6963, 0.8522], ["Pr", 0.0418, 0.2151, 0.8694], ["Hf", 0.9916, 0.6777, 0.6596], ["N", 0.6787, 0.3039, 0.6384], ["N", 0.066, 0.5735, 0.756], ["Pr", 0.1713, 0.7545, 0.7251], ["Pr", 0.2352, 0.0188, 0.8639], ["Pr", 0.3672, 0.8048, 0.9277], ["Hf", 0.6452, 0.123, 0.6588], ["Hf", 0.705, 0.0431, 0.9341], ["O", 0.7644, 0.2275, 0.9061], ["Pr", 0.8884, 0.0092, 0.812], ["O", 0.9947, 0.9854, 0.6393], ["O", 0.8043, 0.0736, 0.85], ["N", 0.8864, 0.2014, 0.9574], ["O", 0.3316, 0.6201, 0.9605], ["N", 0.9111, 0.5713, 0.8121], ["O", 0.8763, 0.0355, 0.9118], ["O", 0.1745, 0.1213, 0.9099], ["O", 0.6963, 0.4785, 0.7654], ["Hf", 0.6613, 0.5327, 0.9358], ["O", 0.8998, 0.2621, 0.7875], ["O", 0.9787, 0.3927, 0.8562], ["Hf", 0.3711, 0.8263, 0.6571], ["Hf", 0.6876, 0.5087, 0.8065], ["Hf", 0.1145, 0.6892, 0.7933], ["O", 0.0339, 0.9943, 0.9637], ["O", 0.2446, 0.3021, 0.7464], ["N", 0.0124, 0.8069, 0.6916], ["O", 0.7764, 0.2386, 0.6904], ["N", 0.1851, 0.8272, 0.6414], ["O", 0.9731, 0.5078, 0.963], ["Hf", 0.1387, 0.2763, 0.7094], ["Pr", 0.3969, 0.1883, 0.9303], ["Hf", 0.8167, 0.0859, 0.751], ["O", 0.552, 0.6597, 0.6918], ["O", 0.9997, 0.509, 0.6346], ["N", 0.5809, 0.92, 0.9015], ["Pr", 0.5382, 0.3599, 0.6648], ["Pr", 0.1662, 0.6321, 0.8648], ["Hf", 0.3714, 0.5474, 0.6693], ["O", 0.471, 0.6679, 0.7504], ["O", 0.199, 0.3055, 0.9634], ["O", 0.7344, 0.9331, 0.7214], ["O", 0.9427, 0.6412, 0.8744], ["O", 0.4723, 0.4987, 0.638], ["N", 0.3554, 0.6667, 0.6362], ["Pr", 0.484, 0.741, 0.8058], ["Pr", 0.5407, 0.1099, 0.7935], ["O", 0.0538, 0.0878, 0.6963], ["O", 0.1784, 0.8651, 0.7687], ["Pr", 0.1926, 0.0864, 0.7738], ["O", 0.8294, 0.6682, 0.6391], ["O", 0.6042, 0.3512, 0.7123], ["O", 0.1435, 0.8142, 0.8324], ["O", 0.4556, 0.1049, 0.6804], ["Pr", 0.1428, 0.4031, 0.7766], ["Pr", 0.7421, 0.8538, 0.8802], ["O", 0.2378, 0.8501, 0.8934], ["Hf", 0.8849, 0.375, 0.8191], ["O", 0.4791, 0.1864, 0.8872], ["N", 0.1448, 0.2287, 0.8121], ["N", 0.2288, 0.6069, 0.8097], ["Pr", 0.8414, 0.4148, 0.7344], ["Pr", 0.7197, 0.4184, 0.8756], ["Hf", 0.3494, 0.3216, 0.8245], ["O", 0.5012, 0.9835, 0.6301], ["O", 0.9826, 0.2801, 0.7312], ["O", 0.4779, 0.9362, 0.8256], ["Pr", 0.0099, 0.7144, 0.9269], ["Pr", 0.5988, 0.0681, 0.8664], ["O", 0.8406, 0.1747, 0.6385], ["O", 0.9625, 0.526, 0.6894], ["O", 0.687, 0.9719, 0.7832], ["O", 0.0884, 0.5661, 0.9132], ["Hf", 0.5188, 0.1376, 0.7225], ["O", 0.6817, 0.1751, 0.7472], ["N", 0.4423, 0.4298, 0.9242], ["O", 0.3384, 0.1975, 0.6352], ["O", 0.4329, 0.9215, 0.7297], ["O", 0.3253, 0.6945, 0.6927], ["O", 0.1988, 0.8328, 0.9587], ["O", 0.3425, 0.5968, 0.8977], ["O", 0.7728, 0.7195, 0.8166], ["Hf", 0.4795, 0.5334, 0.8782], ["O", 0.7959, 0.4727, 0.9225], ["O", 0.4704, 0.4619, 0.794], ["N", 0.9888, 0.945, 0.8547], ["O", 0.5604, 0.4522, 0.8462], ["Hf", 0.5224, 0.8014, 0.7176], ["O", 0.0865, 0.3273, 0.915], ["Pr", 0.1972, 0.0334, 0.6669], ["Hf", 0.929, 0.3781, 0.9296], ["Hf", 0.9433, 0.7494, 0.8412], ["O", 0.5692, 0.9246, 0.6774], ["O", 0.4131, 0.1644, 0.7524], ["Hf", 0.0385, 0.1351, 0.9381], ["O", 0.1329, 0.3932, 0.6748], ["O", 0.5888, 0.3526, 0.963], ["O", 0.3448, 0.3728, 0.693], ["O", 0.8112, 0.677, 0.9606], ["O", 0.2973, 0.3497, 0.8641], ["O", 0.964, 0.0449, 0.7641], ["O", 0.667, 0.8808, 0.9598], ["Hf", 0.9436, 0.365, 0.6651], ["Hf", 0.2836, 0.4654, 0.932], ["N", 0.6824, 0.3044, 0.824], ["Pr", 0.8473, 0.8777, 0.6814], ["Pr", 0.4939, 0.4566, 0.7417], ["N", 0.6812, 0.6201, 0.8961], ["O", 0.3528, 0.1453, 0.8172]]}, "definitions": "The barrier for holes is the channel's valence edge less the insulator's, and that for electrons is the insulator's conduction edge less the channel's. By our own rule, the glass's valence edge passes over one filled level for every 20 anions, which in oxides usually puts it 0.2 to 0.7 eV under the highest, and with nitrogen can put it further. Its conduction edge passes over up to as many empty levels that are spread over fewer than ten atoms.", "run_times": ["r²SCAN and HSE06 on the channel's crystal in our DFT code (4 atoms): 11 s on 16 vCPUs (Intel Xeon).", "melt, quench and vibrations of the glass with PET-MAD, 6 runs (98 atoms): 1,657 to 2,570 s each on 4 vCPUs (AMD EPYC).", "r²SCAN relaxation of the glass in our DFT code, 6 runs (98 atoms): 226 to 1,152 s each on 16 vCPUs (Intel Xeon).", "levels of the glass in our DFT code, once with HSE06 and twice with dielectric-dependent PBE0, 6 runs (98 atoms): 618 to 1,307 s each on 16 vCPUs (Intel Xeon).", "melt and quench of the insulator on the channel with PET-MAD, 10 runs (280 atoms): 1,092 to 2,115 s each on 16 vCPUs (AMD EPYC).", "r²SCAN relaxation of the stack in our DFT code, 10 runs (370 atoms): 598 to 1,715 s each on 16 vCPUs (Intel Xeon)."]}